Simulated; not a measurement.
{"material": "ZrO2 with Ca on 3.12% of the cation sites and compensating vacancies on 1.56% of the O sites, as a (001) film at +2% biaxial strain", "series": ["Fluorite oxides with 1 Ca on cation sites and 1 anion vacancy, in a cell of 32 formula units, as a (001) film at +2% strain: the host changes", "ZrO2 with 1 X on cation sites and 1 anion vacancy, in a cell of 32 formula units, as a (001) film at +2% strain: the element X changes", "ZrO2 with 1 Ca on cation sites and 1 anion vacancy, in a cell of 32 formula units, as a (001) film: the strain changes", "ZrO2 with n Ca on cation sites and n anion vacancies, in a cell of 32 formula units, as a (001) film at +2% strain: the number n changes"], "method": "Plane-wave PAW DFT in our DFT code, with static nuclei, in a neutral periodic cell of 32 formula units, Zr31CaO63. Structures were searched with the learned potential PET-MAD, which also proposed the steps, and relaxed on r²SCAN+rVV10's forces at the k-point (¼, ¼, ¼). Values in r²SCAN, PBEsol and LDA are each relaxed again in that functional, on its own lattice, and HSE06's are single points on the r²SCAN+rVV10 structures. Energies, gaps and charges are taken on four k-points that include Γ, after a search for lower electronic states, which also tries spin in the main method, and in the others if the gap is narrow. A gap is between the last filled and the first empty level there, a defect's included. The smooth cutoff is centred at 570 eV, or 510 eV in HSE06. The film is a bulk cell with no surfaces, whose plane is held at this strain from the same composition's stress-free polar phase (positive is tensile). It can stretch and shear out of that plane. The polar phase's long axis is a, its polar and spacer layers alternate along b, and its polar axis is c. Space groups are those of the pure oxides. The starting state was tested for a plateau by relaxing its atoms further, towards 0.001 eV/Å, and then its cell if they moved, and any fall of over 0.5 meV per formula unit was kept. The reversed states and any minimum on a route weren't tested so. The cations are in one fixed quasi-random arrangement. Coordinations are Hoppe's effective ones, with their weighted bond lengths. The dopants' and vacancies' sites aren't searched again in the reversed state, so it can differ in energy. Uniform reversal is a climbing elastic band on which the rows of anions along c are held in step, as is the ions' net shift along a and b. The atoms are otherwise free. A barrier is its top over the starting state. That top wasn't tested for a second unstable direction, so a lower way may lie beside it. The polarisation is half the charge that a reversal moves along c, by Berry phases. Those phases, and the images' and the reversed state's energies, are at (¼, ¼, ¼). The steepest slope is the field along c at which the band's own path would run downhill throughout. Nothing is relaxed in a field, so it only estimates the intrinsic coercive field. Real films switch by nuclei and moving walls, at lower fields. The free path holds no atoms, and its barrier depends on the cell's size. It was searched with PET-MAD, on which its way between the saddles rests. The other methods have only the saddle that is highest in the main one.", "known_errors": ["The checks against measurements give mean differences, for r²SCAN+rVV10 unless another method is named. Our marks were set beforehand. A value's is in brackets, and changes between compositions or stresses have to be within 50% of their size, with 80% going the right way.", "The polarisation by the tetragonal route, against spontaneous ones inferred from Y-doped HfO2 films: 12% off on 3 values (mark 20%). This met our marks.", "That polarisation, against √3 times the remanent one of (111) HfO2 films with Ce, Y or Zr: 2.1 times as large on 5 values (mark 20%); the changes are 46% off; 2 of 2 go the right way. This missed our marks. A remanent value counts only the part of a film that is polar and switches.", "The steepest slope of a uniform reversal's energy against its polarisation, on the route where it's least, against the coercive fields along c of (111) HfO2 films with Ce, Y or Zr: 7.7 times as large on 5 values (mark 50%). This missed our marks. Films switch by nuclei and moving walls.", "Barriers have no measured values. Other dopants weren't checked, nor the effects of vacancies or strain.", "VASP's r²SCAN+rVV10 differs by 4% on 22 barriers (of 74 meV per formula unit on average).", "In undoped crystals, on 24 barriers (of 106 meV per formula unit on average), the differences from the RPA are 5% for r²SCAN+rVV10, 7% for r²SCAN, 5% for PBEsol, 9% for LDA and 12% for HSE06.", "The free path is searched twice, the second time harder, and the lower sound one is kept. ", "Our DFT code warns that the Berry phases' mesh is coarse, but 2×2×4 k-points changed 15 polarisations by 0.3% at most.", "Another quasi-random arrangement of the dopants changed 48 uniform barriers by 11% on average, and 37 meV per formula unit at most."], "doubts": ["Some of these results are doubtful; see the notes after them."], "starting_state": {"r²SCAN+rVV10": {"a_b_c_A": [5.378, 5.166, 5.043], "volume_per_cation_site_A3": 35.03, "by_element": {"Ca": {"coordination": 5.9, "bond_A": 2.323, "bader_charge_e": 1.59}, "Zr": {"coordination": 6.5, "bond_A": 2.153, "bader_charge_e": 2.69}, "O": {"coordination": 3.3, "bond_A": 2.156, "bader_charge_e": -1.35}}, "mean_anion_shifts_from_fluorite_A": {"tetragonal_along_a": 0.372, "polar_along_c": 0.252, "antipolar_along_c": 0.253}, "mean_stress_in_the_plane_GPa": 7.7}, "gap_eV": {"r²SCAN+rVV10": 3.85, "HSE06": 4.98}}, "uniform_reversal": {"by the tetragonal structure": {"motion": "The threefold oxygens go back through their fluorite sites, and the same layers end polar.", "barrier_meV_per_formula_unit": {"r²SCAN+rVV10": 31.0, "HSE06": 31.7}, "polarisation_uC_per_cm2": {"r²SCAN+rVV10": 41.3, "r²SCAN": 38.6, "PBEsol": 42.4, "LDA": 45.8}, "steepest_slope_as_a_field_there_and_back_MV_per_cm": {"r²SCAN+rVV10": [6.5, 5.2]}, "reversed_state's_energy_meV_per_formula_unit": {"r²SCAN+rVV10": 10.3, "r²SCAN": 9.6, "PBEsol": 9.3, "LDA": 9.9}, "no_field": "In r²SCAN, PBEsol and LDA the band takes another way, or is too irregular for one.", "r²SCAN+rVV10": {"tetragonal_minimum": "none, so the band may pass by other structures", "anions'_mean_travel_against_the_cations_A": 0.486, "effective_charge_of_an_anion_over_that_travel_e": -1.89, "images": {"charge_switched_uC_per_cm2": [0.0, 7.7, 17.3, 29.3, 40.6, 41.7, 40.9, 47.5, 52.7, 61.5, 69.3, 76.2, 82.6], "energy_meV_per_formula_unit": [0.0, 6.1, 19.4, 28.4, 29.8, 30.0, 30.1, 30.5, 30.9, 28.4, 22.0, 14.2, 10.3], "largest_force_left_eV_per_A": 0.07}}, "top": {"r²SCAN+rVV10": {"a_b_c_A": [5.378, 5.166, 5.05], "angles_deg": [90.5, 89.6, 90.0], "volume_per_cation_site_A3": 35.08, "by_element": {"Ca": {"coordination": 6.4, "bond_A": 2.337, "bader_charge_e": 1.59}, "Zr": {"coordination": 5.9, "bond_A": 2.134, "bader_charge_e": 2.69}, "O": {"coordination": 3.0, "bond_A": 2.138, "bader_charge_e": -1.35}}, "mean_anion_shifts_from_fluorite_A": {"tetragonal_along_a": 0.33, "polar_along_c": -0.055, "antipolar_along_c": -0.063}, "mean_stress_in_the_plane_GPa": 7.3}, "gap_eV": {"r²SCAN+rVV10": 4.23, "HSE06": 5.36}}}, "with the layers changing roles": {"motion": "The spacer layers turn polar as the polar ones turn into spacers. Halfway is the Pbcn structure, or the tetragonal one where the antipolar shift vanishes.", "barrier_meV_per_formula_unit": {"r²SCAN+rVV10": 17.9, "r²SCAN": 12.3, "PBEsol": 16.1, "LDA": 24.6}, "HSE06_along_the_band": {"about": "The r²SCAN+rVV10 top is image 10, where the start is 0. HSE06 was run on each inner image whose r²SCAN+rVV10 energy over the start is positive and exceeds 80% of HSE06's at that top, and its highest counts as its top. Its own path wasn't relaxed.", "energy_by_image_meV_per_formula_unit": {"2": 2.9, "3": 2.2, "9": -3.6, "10": 7.9, "11": 8.6, "the band's end": 9.4}}, "polarisation_uC_per_cm2": {"r²SCAN+rVV10": 41.8, "r²SCAN": 38.7, "PBEsol": 42.6, "LDA": 46.3}, "steepest_slope_as_a_field_there_and_back_MV_per_cm": {"r²SCAN+rVV10": [23.4, 14.4], "r²SCAN": [24.2, 15.4], "PBEsol": [23.3, 15.5], "LDA": [20.9, 14.8]}, "reversed_state's_energy_meV_per_formula_unit": {"r²SCAN+rVV10": 11.2, "r²SCAN": 10.0, "PBEsol": 11.6, "LDA": 13.7}, "antipolar_shift_near_halfway_A": {"r²SCAN+rVV10": 0.24, "r²SCAN": 0.24, "PBEsol": 0.24, "LDA": 0.24}, "r²SCAN+rVV10": {"note": "A structure on the way lies below both polar states, so they're only metastable against it.", "anions'_mean_travel_against_the_cations_A": 0.492, "effective_charge_of_an_anion_over_that_travel_e": -1.89, "images": {"charge_switched_uC_per_cm2": [0.0, 4.8, 9.0, 12.1, 22.1, 31.6, 39.9, 47.2, 53.9, 64.6, 75.7, 79.1, 83.5], "energy_meV_per_formula_unit": [0.0, 4.0, 10.2, 12.2, 3.9, -6.8, -30.6, -37.0, -4.7, 15.0, 17.8, 14.9, 11.2], "largest_force_left_eV_per_A": 0.06}}, "top": {"r²SCAN+rVV10": {"a_b_c_A": [5.378, 5.166, 5.07], "angles_deg": [90.3, 87.6, 90.0], "volume_per_cation_site_A3": 35.19, "by_element": {"Ca": {"coordination": 5.9, "bond_A": 2.31, "bader_charge_e": 1.59}, "Zr": {"coordination": 6.3, "bond_A": 2.137, "bader_charge_e": 2.69}, "O": {"coordination": 3.2, "bond_A": 2.142, "bader_charge_e": -1.35}}, "mean_anion_shifts_from_fluorite_A": {"tetragonal_along_a": 0.389, "polar_along_c": -0.194, "antipolar_along_c": 0.259}, "mean_stress_in_the_plane_GPa": 5.1}, "gap_eV": {"r²SCAN+rVV10": 3.94, "HSE06": 5.08}}}, "across the cation planes": {"motion": "The threefold oxygens go on through a plane of cations, by the Pbcm structure. That moves charge the opposite way to the other two routes.", "barrier_meV_per_formula_unit": {"r²SCAN+rVV10": 137.8, "r²SCAN": 155.4, "PBEsol": 140.3, "LDA": 128.8, "HSE06": 177.1}, "polarisation_uC_per_cm2": {"r²SCAN+rVV10": 68.3, "r²SCAN": 70.5, "PBEsol": 68.0, "LDA": 66.2}, "steepest_slope_as_a_field_there_and_back_MV_per_cm": {"r²SCAN+rVV10": [14.2, 14.2], "r²SCAN": [15.4, 15.3], "PBEsol": [14.6, 14.7], "LDA": [14.3, 14.3]}, "reversed_state's_energy_meV_per_formula_unit": {"r²SCAN+rVV10": 0.0, "r²SCAN": 0.0, "PBEsol": 0.0, "LDA": -0.1}, "r²SCAN+rVV10": {"anions'_mean_travel_against_the_cations_A": 0.737, "effective_charge_of_an_anion_over_that_travel_e": -2.06, "images": {"charge_switched_uC_per_cm2": [0.0, 8.6, 19.3, 33.3, 49.9, 68.3, 86.8, 103.3, 117.4, 128.0, 136.6], "energy_meV_per_formula_unit": [0.0, 8.2, 34.7, 77.8, 119.4, 137.6, 119.4, 77.7, 34.5, 8.2, 0.0], "largest_force_left_eV_per_A": 0.08}}, "top": {"r²SCAN+rVV10": {"a_b_c_A": [5.378, 5.166, 4.88], "volume_per_cation_site_A3": 33.9, "by_element": {"Ca": {"coordination": 5.5, "bond_A": 2.312, "bader_charge_e": 1.58}, "Zr": {"coordination": 6.3, "bond_A": 2.154, "bader_charge_e": 2.67}, "O": {"coordination": 3.1, "bond_A": 2.145, "bader_charge_e": -1.34}}, "mean_anion_shifts_from_fluorite_A": {"tetragonal_along_a": 0.358, "polar_along_c": 0.6, "antipolar_along_c": 0.6}, "mean_stress_in_the_plane_GPa": 8.8}, "gap_eV": {"r²SCAN+rVV10": 3.36, "HSE06": 4.48}}}}, "easiest_uniform_route": {"r²SCAN+rVV10": "with the layers changing roles"}, "lowest_free_path_found": {"search": "PET-MAD relaxed 14 paths, towards 3 reversed states. The one that was kept, by its r²SCAN+rVV10 top, began as the route by the tetragonal structure, taken as a moving front. It has 3 high summits in PET-MAD, of which r²SCAN+rVV10 refined 2.", "barrier_meV_per_formula_unit": null}, "changes": {"from": "ZrO2 with Ca on 3.12% of the cation sites and compensating vacancies on 1.56% of the O sites, as a (001) film at 0% biaxial strain", "the barrier to uniform reversal by the tetragonal structure, in meV per formula unit": {"r²SCAN+rVV10": -1.8, "HSE06": 0.2, "methods_agree_on_the_sign": "too close to tell among these, but there is no value in r²SCAN, PBEsol and LDA"}, "the barrier to uniform reversal with the layers changing roles, in meV per formula unit": "Not compared, as the two cases' bands pass by different structures halfway.", "the barrier to uniform reversal across the cation planes, in meV per formula unit": {"r²SCAN+rVV10": 3.8, "r²SCAN": 9.4, "PBEsol": 2.0, "LDA": -7.2, "HSE06": 11.4, "methods_agree_on_the_sign": "no"}, "the polarisation that reverses by the tetragonal structure, in μC/cm²": {"r²SCAN+rVV10": -7.3, "r²SCAN": -8.2, "PBEsol": -7.0, "LDA": -5.2, "methods_agree_on_the_sign": "yes"}, "the polarisation that reverses across the cation planes, in μC/cm²": {"r²SCAN+rVV10": 3.0, "r²SCAN": 4.0, "PBEsol": 2.8, "LDA": 0.8, "methods_agree_on_the_sign": "yes"}}, "r²SCAN+rVV10_structure_at_the_top_with_the_layers_changing_roles": {"cell_A": [[10.757, 0.0, 0.0], [0.0, 10.332, 0.0], [0.423, -0.053, 10.132]], "fractional_positions": {"Ca": "0.0174 0.9927 0.0286", "Zr": "0.0137 0.9959 0.5375; 0.9846 0.2414 0.2668; 0.9818 0.2621 0.7852; 0.0105 0.4917 0.0411; 0.0221 0.4836 0.5234; 0.9848 0.7624 0.2827; 0.0055 0.7253 0.7494; 0.2308 0.9911 0.2805; 0.2287 0.0064 0.7719; 0.2603 0.2570 0.0378; 0.2723 0.2616 0.5257; 0.2374 0.5104 0.2668; 0.2330 0.4887 0.7886; 0.2671 0.7650 0.0279; 0.2620 0.7645 0.5349; 0.5238 0.9899 0.0262; 0.5105 0.9914 0.5360; 0.4862 0.2393 0.2680; 0.4819 0.2590 0.7821; 0.5092 0.4898 0.0377; 0.5181 0.4865 0.5292; 0.4811 0.7576 0.2829; 0.4847 0.7397 0.7663; 0.7324 0.9940 0.2822; 0.7372 0.0177 0.7643; 0.7607 0.2650 0.0400; 0.7704 0.2652 0.5298; 0.7346 0.5081 0.2786; 0.7355 0.4993 0.7870; 0.7609 0.7524 0.0374; 0.7618 0.7643 0.5396", "O": "0.1727 0.1083 0.1241; 0.0643 0.0940 0.3627; 0.1811 0.0957 0.5938; 0.0654 0.0976 0.8345; 0.1087 0.3670 0.1646; 0.1694 0.3859 0.4137; 0.1130 0.3592 0.6573; 0.1351 0.3551 0.9120; 0.1754 0.5972 0.1005; 0.0665 0.6006 0.3567; 0.1597 0.6146 0.6329; 0.0691 0.5875 0.8675; 0.1211 0.8495 0.1626; 0.1366 0.8620 0.4109; 0.1128 0.8657 0.6545; 0.1562 0.8630 0.8994; 0.4267 0.1524 0.0979; 0.3179 0.1532 0.3538; 0.4255 0.1535 0.6152; 0.3157 0.1554 0.8625; 0.3596 0.3859 0.1599; 0.4180 0.3692 0.4107; 0.3615 0.3946 0.6564; 0.3870 0.3926 0.9080; 0.4174 0.6461 0.1223; 0.3148 0.6578 0.3660; 0.4204 0.6506 0.6017; 0.3214 0.6478 0.8574; 0.3632 0.8953 0.1545; 0.3871 0.8908 0.4090; 0.3609 0.8887 0.6597; 0.4213 0.8679 0.9106; 0.6685 0.1054 0.1213; 0.5641 0.0901 0.3612; 0.6736 0.1009 0.5962; 0.5673 0.0996 0.8527; 0.6080 0.3649 0.1616; 0.6642 0.3806 0.4145; 0.6132 0.3626 0.6604; 0.6370 0.3669 0.9095; 0.6704 0.5969 0.1099; 0.5646 0.5993 0.3600; 0.6694 0.6080 0.6234; 0.5761 0.6063 0.8729; 0.6075 0.8556 0.1544; 0.6385 0.8601 0.4098; 0.6117 0.8669 0.6631; 0.6938 0.8968 0.9192; 0.9162 0.1672 0.1053; 0.8148 0.1528 0.3584; 0.9175 0.1511 0.6188; 0.8164 0.1622 0.8651; 0.8576 0.3971 0.1632; 0.9139 0.3713 0.4114; 0.8624 0.3967 0.6590; 0.8843 0.3984 0.9117; 0.9221 0.6537 0.1150; 0.8145 0.6601 0.3648; 0.9230 0.6485 0.5956; 0.8310 0.6685 0.8582; 0.8546 0.8853 0.1561; 0.8876 0.8927 0.4166; 0.8685 0.8852 0.6794"}}, "notes_on_the_results": {"doubts": ["In r²SCAN the band by the tetragonal structure settled on another way than in r²SCAN+rVV10, so its top (30.5 meV per formula unit) isn't counted as this route's barrier.", "In PBEsol the band by the tetragonal structure settled on another way than in r²SCAN+rVV10, so its top (33.2 meV per formula unit) isn't counted as this route's barrier.", "In LDA the band by the tetragonal structure settled on another way than in r²SCAN+rVV10, so its top (31.5 meV per formula unit) isn't counted as this route's barrier.", "In r²SCAN+rVV10 the band with the layers changing roles passes through a structure 37 meV per formula unit below both polar states. The barrier that is given counts from the start, and the climb out of that structure is larger.", "On the route with the layers changing roles none of HSE06's inner points lies above the end, so it's given no barrier.", "The structure found as the free path's top lies no higher than an end of its path in r²SCAN+rVV10 (9.3 meV per formula unit), r²SCAN (4.8 meV per formula unit), PBEsol (7.5 meV per formula unit) and HSE06 (-0.2 meV per formula unit), so no barrier is given."]}, "run_times": ["tighter r²SCAN+rVV10 relaxations of the phases in our DFT code, 5 runs (95 atoms): 57 to 175 s each on 8 vCPUs (AMD EPYC, Intel Xeon).", "one route's r²SCAN+rVV10 relaxations and elastic bands in our DFT code, with starts and steps from PET-MAD, 3 runs (95 atoms): 731 to 1,644 s each on 4 vCPUs (AMD EPYC).", "a search for paths with PET-MAD, and its r²SCAN+rVV10 saddles in our DFT code (95 atoms): 1,265 s on 8 vCPUs (AMD EPYC).", "a search for paths with PET-MAD, and its r²SCAN+rVV10 saddles in our DFT code (95 atoms): 1,669 s on 16 vCPUs (Intel Xeon).", "r²SCAN+rVV10 single points in our DFT code, with a search for lower electronic states and Bader charges (95 atoms): 873 s on 8 vCPUs (AMD EPYC).", "the phases, bands and saddle relaxed again in r²SCAN, in our DFT code, with steps from PET-MAD (95 atoms): 5,148 s on 8 vCPUs (Intel Xeon).", "tighter r²SCAN relaxations of the phases in our DFT code (95 atoms): 261 s on 8 vCPUs (Intel Xeon).", "r²SCAN single points in our DFT code, with a search for lower electronic states (95 atoms): 805 s on 8 vCPUs (Intel Xeon).", "the phases, bands and saddle relaxed again in PBEsol, in our DFT code, with steps from PET-MAD (95 atoms): 4,499 s on 8 vCPUs (Intel Xeon).", "tighter PBEsol relaxations of the phases in our DFT code (95 atoms): 171 s on 8 vCPUs (AMD EPYC).", "PBEsol single points in our DFT code, with a search for lower electronic states (95 atoms): 123 s on 8 vCPUs (AMD EPYC).", "the phases, bands and saddle relaxed again in LDA, in our DFT code, with steps from PET-MAD (95 atoms): 5,231 s on 8 vCPUs (Intel Xeon).", "tighter LDA relaxations of the phases in our DFT code (95 atoms): 103 s on 8 vCPUs (AMD EPYC).", "LDA single points in our DFT code, with a search for lower electronic states (95 atoms): 171 s on 8 vCPUs (Intel Xeon).", "HSE06 single points in our DFT code, with a search for lower electronic states (95 atoms): 2,153 s on 16 vCPUs (Intel Xeon).", "r²SCAN+rVV10 single points in our DFT code, with a search for lower electronic states and Berry phases (95 atoms): 1,191 s on 8 vCPUs (AMD EPYC).", "r²SCAN single points in our DFT code, with a search for lower electronic states and Berry phases (95 atoms): 9,348 s on 8 vCPUs (Intel Xeon).", "PBEsol single points in our DFT code, with a search for lower electronic states and Berry phases (95 atoms): 1,419 s on 8 vCPUs (Intel Xeon).", "LDA single points in our DFT code, with a search for lower electronic states and Berry phases (95 atoms): 429 s on 8 vCPUs (AMD EPYC).", "HSE06 single points in our DFT code, with a search for lower electronic states, 2 runs (95 atoms): 13 to 49 s each on one H100."]}